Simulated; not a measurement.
{"subject": "Diffusion of one Mo adatom on Rh(111) with a quarter monolayer of C", "series": ["Adatoms on Rh(111) with a quarter monolayer of C, in which the adatom changes", "Mo adatoms on Rh(111), with a quarter monolayer of an adsorbate, in which the adsorbate changes"], "substrate": "The cell has Rh₆₄C₄ and one adatom, in 10.69 × 10.69 Å at 60°, and is 23.4 Å high. It was cut from the fcc crystal (a = 3.780 Å in PBEsol), with close-packed rows along x, and its lowest 32 atoms are held. The added element's arrangement is a chosen model, p(2×2) and begun in the fcc hollows, and wasn't compared with others, such as mixed, clustered or misfitted ones. The clean slab was relaxed in each semilocal method, also from one random shake, which found nothing lower by over 0.02 eV. The lowest site's slab was also relaxed without its adatom. It ended under that clean slab, by 1.17 eV in PBEsol (with atoms moved by up to 1.6 Å), 1.12 eV in r²SCAN+rVV10 (with atoms moved by up to 1.6 Å) and 1.06 eV in RPBE (with atoms moved by up to 1.6 Å). So there adsorption energies count from that reconstructed layer, which this cell's size may select, and whose arrangement the site may or may not share. The clean surface's other values, the changes from it and the names of places are of the first structure. No other reconstruction was tried, whatever the real face does.", "method": {"PBEsol": "Plane-wave PAW in the DFT code, with a cutoff of 420 eV (the middle of a smooth one), 3 × 3 k-points centred on Γ, Gaussian smearing of 0.15 eV extrapolated to zero, and a dipole correction. Spin is collinear, with a free moment. Each site and saddle is converged to 0.03 eV/Å on DFT's own forces, and each saddle's DFT curvature along its path is negative or nearly zero, unless a doubt says otherwise. Forces had an SCF tolerance of 1e-6 eV an atom, which is looser than the default. Each energy had the default, and the program's search for lower electronic states. In a magnetic slab that search keeps the order of the slab's moments.", "r²SCAN+rVV10": "Converged in the same way at its own lattice constant (+0.2%), with a cutoff of 450 eV. Its points began at PBEsol's, and it had no search of its own for other sites or paths.", "RPBE": "Converged in the same way at its own lattice constant (+1.9%), with a cutoff of 420 eV. Its points began at PBEsol's, and it had no search of its own for other sites or paths.", "search": "The learned potential PET-MAD-S v1.6.0 and then PET-OMAD-S v1.0.0, corrected to this case's 45 PBEsol points, proposed the structures. From 9 unlike places it found 36 sites and traced 204 paths between sites. Exchange with the surface's atoms isn't covered. Every energy here is DFT's, but which sites a saddle joins, and the stability of each point in other directions, rest on that corrected potential.", "left_out": "The energies have no zero-point or thermal part, and no spin–orbit coupling. The cell is neutral, and the surface has no defects but those named."}, "known_errors": ["No measurement on a strained, capped, alloyed or partly covered metal was compared. Against 87 measured barriers on flat faces, mostly of metals, r²SCAN+rVV10's median error is 26% (0.08 eV), more often too high than too low, which misses our mark of 20%. Between cases that share an adatom or a substrate and differ by over 0.1 eV, it has the right order in 169 of 186 pairs, with a mean error of 47% of the mean difference. The measurements have errors too, and those of different laboratories sometimes differ severalfold. On the 67 that all three have, the median errors are 25% in r²SCAN+rVV10, 26% in PBEsol and 19% in RPBE.", "Against 26 measured adsorption energies of metal atoms, nearly all on metals, r²SCAN+rVV10's median error is 26% (0.53 eV; always guessing the measured median gives 15%), and it binds too strongly in 21. That misses our mark of 10%.", "A harder search from other starts, begun on another potential, was made for 24 random cases of this sort. It changed none of 31 barriers by over 0.03 eV, and 2 more had a value in only one of the searches. Rearranged structures are only met by chance, and it met one over 0.1 eV below the usual search's lowest in 1 of those cases. In one its lowest site was 1.6 eV (20%) higher.", "In 15 random cases on flat metals, two more layers with a finer k-mesh and more vacuum changed barriers by a mean of 0.01 eV (2% of their mean size) and at most 0.03 eV, and adsorption energies by a mean of 0.04 eV (1% or less of their mean size) and at most 0.14 eV. In 1 case the larger cell gave no barrier. In one more the two cells' lowest sites were unlike structures, 2.8 eV apart.", "In 11 random cases on flat metals, a wider cell changed barriers by a mean of 0.01 eV (3% of their mean size) and at most 0.07 eV, and adsorption energies by a mean of 0.04 eV (1% of their mean size) and at most 0.11 eV. In one more the two cells' lowest sites were unlike structures, 1.1 eV apart."], "meanings": "An adsorption energy is from the clean slab and the free atom, and is negative where the atom binds. A barrier for hopping is the highest saddle on the lowest route that was found from the adatom's lowest site to a copy of it, less that site's energy. A structure counts as rearranged, and not as a site, if an atom of the slab has left its place, or if the adatom lies over 2 Å below where it would touch the slab from above (by covalent radii). The capping C isn't counted in that height, so a site may lie between the caps or under them. At a site the C may have moved to the next hollow, but not off the slab.", "doubts": ["Some of these results are doubtful; see the notes after them."], "energies_eV": {"barrier for hopping, in the easiest direction": {"PBEsol": 1.528, "r²SCAN+rVV10": 1.456, "RPBE": 1.506}, "adsorption energy": {"PBEsol": -6.432, "r²SCAN+rVV10": -5.304, "RPBE": -4.986}}, "agreement_between_methods": ["The barrier for hopping spans 0.072 eV among these 3 methods, or 5% of their mean size.", "The adsorption energy spans 1.446 eV among these 3 methods, or 26% of their mean size.", "They agree on the sign of each energy that more than one of them gives."], "rates_per_second": {"about": "At 25, 100, 250 and 400 °C, for crossing one copy of that saddle from the site that its barrier counts from, by transition-state theory with no tunnelling or recrossing. The prefactors haven't been checked against measurements, and an error of 0.1 eV in a barrier changes a rate 49-fold at 25 °C and 5.6-fold at 400 °C.", "hopping, in the easiest direction": {"prefactor": "6.2e12, 7.8e12, 1.1e13, 1.4e13 (assumed to be kT/h, so these rates may be tenfold off or more)", "PBEsol": "9.2e-14, 1.8e-8, 2.1e-2, 5.1e1", "r²SCAN+rVV10": "1.5e-12, 1.7e-7, 1.0e-1, 1.8e2", "RPBE": "2.2e-13, 3.6e-8, 3.4e-2, 7.4e1", "fastest_over_slowest": "16, 9.4, 4.9, 3.5"}}, "routes_in_PBEsol": {"barrier for hopping, in the easiest direction": "Routes of this height span the whole plane. On the corrected potential one of them has 6 moves, of 0.0, 1.6, 0.0, 1.6, 0.0 and 2.2 Å, and advances by (-5.3, 0.0) Å. A move of under 0.3 Å is the surface's own rearrangement, such as a dimer's flip. At its highest saddle it is mostly the surface's atoms that move."}, "sites_and_saddles_in_PBEsol": {"lowest site": {"nearest_neighbours_A": "1 C at 1.93, 1 C at 1.94, 1 Rh at 2.55, 1 Rh at 2.58, 1 Rh at 2.72", "height_over_the_clean_slab's_outermost_atom_A": 1.0, "most_displaced_atom_of_the_slab": "C, by 1.55 Å, with its neighbours 1 Rh at 1.87, 1 Rh at 1.88, 1 Rh at 1.89 Å", "adatom's_Bader_charge_e": 1.05, "adatom's_Hirshfeld_moment_muB": 0.26, "cell's_moment_muB": 0.23, "change_in_the_work_function_eV": -1.25, "atoms_around_the_adatom_A": "Mo 0.00 0.00 0.00; C 1.44 1.03 -0.77; C -1.46 1.00 -0.79; Rh 1.36 -0.52 -2.10; Rh -1.40 -0.53 -2.09; Rh -0.01 1.88 -1.97; Rh -0.03 -2.72 -2.03; Rh 2.66 1.85 -2.01; Rh -2.69 1.83 -2.00"}, "saddle of the hop": {"energy_over_the_lowest_site_eV": 1.528, "nearest_neighbours_A": "1 C at 2.10, 1 C at 2.13, 1 Rh at 2.37, 1 Rh at 2.55", "height_over_the_clean_slab's_outermost_atom_A": 0.82, "most_displaced_atom_of_the_slab": "C, by 1.67 Å, with its neighbours 1 Rh at 1.95, 1 Rh at 1.98, 1 Rh at 2.04, 1 Mo at 2.10 Å", "adatom's_Bader_charge_e": 1.05, "adatom's_Hirshfeld_moment_muB": 0.0, "change_in_the_work_function_eV": -0.93, "adatom's_rough_share_of_the_motion_along_the_path": 0.03, "atoms_around_the_adatom_A": "Mo 0.00 0.00 0.00; C 1.52 1.32 -0.59; C -2.05 -0.25 -0.52; Rh -1.00 -0.10 -2.14; Rh 1.70 -0.16 -1.89; Rh 0.33 -2.33 -1.60; Rh 0.28 2.19 -1.81; Rh -2.35 2.22 -1.90; Rh -2.34 -2.41 -1.85; Rh -3.61 -0.10 -1.71; Rh 2.98 2.16 -1.74; C 0.33 -4.02 -0.80"}, "other site 1": {"energy_over_the_lowest_site_eV": 0.091, "nearest_neighbours_A": "1 C at 1.94, 1 C at 1.95, 1 Rh at 2.55, 1 Rh at 2.56, 1 Rh at 2.70", "height_over_the_clean_slab's_outermost_atom_A": 0.98, "most_displaced_atom_of_the_slab": "C, by 1.57 Å, with its neighbours 1 Rh at 1.88, 2 Rh at 1.89 Å", "adatom's_Bader_charge_e": 1.07, "adatom's_Hirshfeld_moment_muB": 0.39, "cell's_moment_muB": 0.43, "change_in_the_work_function_eV": -1.23, "atoms_around_the_adatom_A": "Mo 0.00 0.00 0.00; C -0.16 -1.77 -0.76; C -1.61 0.76 -0.79; Rh 1.14 -0.94 -2.08; Rh -0.26 1.46 -2.09; Rh -1.62 -0.93 -1.96; Rh 2.39 1.35 -1.91; Rh -0.24 -3.27 -1.98; Rh -2.97 1.44 -1.97; C 2.42 3.00 -0.99"}}, "clean_surface": {"work_function_eV": {"PBEsol": 5.7, "r²SCAN+rVV10": 5.7, "RPBE": 5.46}, "top_layer's_d_band_centre_from_the_Fermi_level_eV": {"PBEsol": {"Rh": -1.94}}, "largest_Hirshfeld_moment_of_an_atom_muB": {"PBEsol": 0.0, "r²SCAN+rVV10": 0.65, "RPBE": 0.0}}, "free_atom": {"moment_muB": {"PBEsol": 6.0, "r²SCAN+rVV10": 6.0, "RPBE": 6.0}}, "notes_on_the_results": {"doubts": ["The search in PBEsol stopped at its limit of paths or time, with rival routes untraced, so a barrier may be too high, and the direction that is called the easiest is only the easiest that was found.", "The clean slab is magnetic in r²SCAN+rVV10 (up to 0.65 μB on an atom), but not in PBEsol and RPBE. That magnetism may be an error of the functional, which its values then carry."]}, "run_times": ["r²SCAN+rVV10 relaxation of a bulk metal in the DFT code (1 atoms): 9 s on 8 vCPUs (AMD EPYC).", "r²SCAN+rVV10 relaxation of a clean slab (68 atoms): 1,146 s on 16 vCPUs (AMD EPYC).", "PBEsol relaxation of a bulk metal in the DFT code (1 atoms): 8 s on 8 vCPUs (AMD EPYC).", "PBEsol relaxation of a clean slab, 2 runs (68 atoms): 82 to 640 s each on 16 vCPUs (Intel Xeon).", "search for sites and paths on the learned potential PET-MAD-S v1.6.0 (69 atoms): 204 s on 8 vCPUs (AMD EPYC).", "PBEsol single points that steer the search in the DFT code, 17 runs (69 atoms): 79 to 548 s each on 16 vCPUs (AMD EPYC, AMD EPYC 9755, Intel Xeon, Intel Xeon Platinum 8488C).", "search for sites and paths on the learned potential PET-OMAD-S v1.0.0, corrected to the DFT points so far (69 atoms): 2,227 s on 8 vCPUs (AMD EPYC).", "search for sites and paths on the learned potential PET-OMAD-S v1.0.0, corrected to the DFT points so far, 6 runs (69 atoms): 1,725 to 5,419 s each on 16 vCPUs (AMD EPYC, Intel Xeon).", "PBEsol points that settle a minimum, and its search for lower states, in the DFT code, 2 runs (69 atoms): 540 to 662 s each on 16 vCPUs (AMD EPYC 9755, Intel Xeon).", "PBEsol points that settle a saddle, and its search for lower states, in the DFT code, 3 runs (69 atoms): 469 to 1,225 s each on 16 vCPUs (AMD EPYC, AMD EPYC 9755, Intel Xeon).", "PBEsol single point of a clean slab, with the search for lower states, in the DFT code (68 atoms): 219 s on 16 vCPUs (AMD EPYC).", "PBEsol states of a free atom in the DFT code (1 atoms): 10 s on 8 vCPUs (AMD EPYC).", "r²SCAN+rVV10 single point of a clean slab, with the search for lower states, in the DFT code (68 atoms): 411 s on 16 vCPUs (AMD EPYC).", "r²SCAN+rVV10 states of a free atom in the DFT code (1 atoms): 25 s on 8 vCPUs (AMD EPYC).", "r²SCAN+rVV10 points that settle a minimum, and its search for lower states, in the DFT code, 2 runs (69 atoms): 682 to 1,158 s each on 16 vCPUs (AMD EPYC, Intel Xeon).", "r²SCAN+rVV10 points that settle a saddle, and its search for lower states, in the DFT code, 2 runs (69 atoms): 1,497 to 6,179 s each on 16 vCPUs (Intel Xeon 6975P-C).", "RPBE relaxation of a bulk metal in the DFT code (1 atoms): 8 s on 8 vCPUs (AMD EPYC).", "RPBE relaxation of a clean slab, 2 runs (68 atoms): 82 to 278 s each on 16 vCPUs (AMD EPYC, Intel Xeon).", "RPBE single point of a clean slab, with the search for lower states, in the DFT code (68 atoms): 262 s on 16 vCPUs (AMD EPYC).", "RPBE states of a free atom in the DFT code (1 atoms): 9 s on 8 vCPUs (AMD EPYC).", "RPBE points that settle a minimum, and its search for lower states, in the DFT code, 2 runs (69 atoms): 784 to 917 s each on 16 vCPUs (AMD EPYC 9755, Intel Xeon).", "RPBE points that settle a saddle, and its search for lower states, in the DFT code, 2 runs (69 atoms): 807 to 1,305 s each on 16 vCPUs (Intel Xeon, Intel Xeon 6975P-C).", "PBEsol relaxation of a clean slab (68 atoms): 19 s on one H100.", "PBEsol single point of a clean slab, with the search for lower states, in the DFT code (68 atoms): 30 s on one H100.", "r²SCAN+rVV10 relaxation of a clean slab (68 atoms): 18 s on one H100.", "r²SCAN+rVV10 single point of a clean slab, with the search for lower states, in the DFT code (68 atoms): 25 s on one H100.", "RPBE relaxation of a clean slab (68 atoms): 11 s on one H100.", "RPBE single point of a clean slab, with the search for lower states, in the DFT code (68 atoms): 21 s on one H100."]}